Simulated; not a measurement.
{"formula": "Mg3HgO4", "space_group": "Cmmm", "property": "doping limits", "method": {"name": "r²SCAN supercells of the charged native defects, at one k-point, corrected for their size, and set against HSE06's band edges", "program": "VASP 6.6.1, with our DFT code for the band edges and the permittivity, and pydefect 0.10.1 for the correction", "known_error": "Where two crystals' limits differed by 0.75 eV or more, the one with the lower value had reached the higher measured carrier density in 26 of 26 p-type pairs, mostly against three oxides, and 36 of 47 n-type ones, and in wide gaps the limits can be too hopeful by 0.7 eV or more."}, "notes": ["The limits are from vacancies of Mg, Hg and O; interstitial Mg, Hg and O; the antisites O on Mg, O on Hg, Mg on O and Hg on O. Net charges are in brackets, with any spin. With its electrons paired, each is taken at its usual charges, or, if it has none, at growing charges of both signs, up to one that is too great for it, and beyond 4 only as far as its ions' full charges lead. Unpaired electrons are tried where one of those states has a level for them. A listed state needn't be the defect's stable one anywhere in the gap, and at a high charge may include carriers that the host traps beside it. The supercell has 96 atoms, and its images lie 10.8 Å apart. There, at one mean-value k-point, away from Γ, VASP relaxed 77 defect structures with PBEsol, and then, with r²SCAN, each defect's best at each charge that it held. A relaxation stops, often at its first step in the second functional, once it is predicted to gain under 4 meV more in the first or 8 meV in the second, and that gain is counted. One that runs out of steps may have up to 50 meV left. The size correction (after Kumagai and Oba) uses a static permittivity of 18 to 22 by axis.", "A limit is the Fermi level at which the first of these native defects costs nothing, and says nothing of whether a dopant dissolves or is shallow.", "The remaining notes are on the crystal's structure and ground state.", "The gap in r²SCAN is typically 20 to 30% too narrow, by our tests."], "caution": "Some of these results are doubtful; see the notes after them.", "structure": {"cell": {"a": 6.297, "b": 8.805, "c": 3.1}, "sites": [["Mg", "2a", 0, 0, 0], ["Mg", "4f", 0.25, 0.25, 0.5], ["Hg", "2b", 0.5, 0, 0], ["O", "4h", 0.2184, 0, 0.5], ["O", "4i", 0, 0.2371, 0]], "relaxed_in": "r²SCAN", "starting_structure": "a guess, made by putting other elements into a known structure and scaling its cell"}, "values": {"host_band_gap_eV": 2.15, "p_type_limit_above_valence_band_eV": 0.3, "n_type_limit_below_conduction_band_eV": 0.95, "growth_for_these_limits": "the one that needs the least gas", "are_only_lower_bounds": true}, "ground_state": {"method": "r²SCAN", "program": "our DFT code", "energy_above_hull_meV_per_atom": 171, "magnetic_order": "none"}, "notes_on_the_results": {"notes": ["Aligned by the mean electrostatic potential, HSE06's valence-band top lies 0.74 eV below r²SCAN's, and its conduction-band bottom 0.17 eV above r²SCAN's, whose gap is 1.23 eV with the supercell's settings. These values leave out spin–orbit coupling, which narrows the ground state's gap by 0.05 eV. The chemical potentials are bounded by the crystal's competing phases, calculated in our DFT code with r²SCAN at 0 K, and by O₂ at 1000 K and 1 bar, with free energies from CODATA and the NIST-JANAF tables. Any lower form of its own formula is ignored. These energies put the crystal 171 meV per atom above its competing phases of other formulas, so it is taken as level with them, which narrows the chemical potentials' range or fixes them. No growth is in equilibrium with so unstable a crystal. Its own atoms' chemical potentials are on average 0.17 eV higher than those that are used, and one element's may be many times that, which could shift a limit either way.", "p-type limit: 0.30 eV, counted from the valence-band top into the gap. With the Fermi level there, the O vacancy (2+) costs nothing. By HSE06's edges that is too near the edge to tell whether p-type doping is hindered. This is with chemical potentials, counted from the elements at 0 K, of −5.13 eV for Mg, 0.00 eV for Hg and −0.81 eV for O, in equilibrium with elemental Hg, solid MgO from the Materials Project and solid MgHgO₂ (structure by analogy). By these energies the crystal can't form from O₂ at 1000 K and 1 bar (−1.10 eV for O), so the growth that needs the least of that gas is taken, whether or not it is the best. For p-type doping it is usually the worst. The limit depends on how stable solid MgHgO₂ really is, for which only a predicted structure was used.", "In that growth, with the Fermi level at the valence-band top, the formation energies, in the order in which the donors would pin it, are −0.59 eV for the O vacancy (2+), 0.59 eV for the O vacancy (+, spin 1/2), 2.91 eV for Hg on O (4+), 3.56 eV for Mg on O (4+), 2.98 eV for Hg on O (3+, spin 1/2), 3.30 eV for Hg on O (2+), 4.98 eV for Mg on O (3+, spin 1/2), 3.52 eV for interstitial Mg (2+), 3.96 eV for interstitial Hg (2+), 5.51 eV for Mg on O (2+), 7.34 eV for O on Mg (2+) and 5.66 eV for interstitial Hg (+, spin 1/2). Around the O vacancy (2+), its 4 nearest Mg (at first 2.07 to 2.21 Å away) move about 0.2 Å outwards, and its 2 nearest Hg (at first 2.35 Å away) move about 0.1 Å inwards.", "n-type limit: 0.95 eV, counted from the conduction-band bottom into the gap. With the Fermi level there, the Mg vacancy (2−) costs nothing. This is in the same growth. The limit depends on how stable solid MgHgO₂ really is, for which only a predicted structure was used.", "In that growth, with the Fermi level at the conduction-band bottom, the formation energies, in the order in which the acceptors would pin it, are −1.90 eV for the Mg vacancy (2−), −1.76 eV for the Hg vacancy (2−), −0.13 eV for O on Hg (2−), 0.11 eV for O on Mg (4−), 0.47 eV for O on Mg (3−, spin 1/2), 0.92 eV for O on Mg (2−), 2.48 eV for O on Hg (4−), 1.94 eV for O on Hg (3−, spin 1/2), 1.88 eV for interstitial O (2−), 1.94 eV for interstitial O (−, spin 1/2) and 2.10 eV for O on Mg (−, spin 1/2). Where a defect costs more at a greater charge, by these energies it never takes that charge with the Fermi level in the gap. For Mg on O (2−) and Mg on O (4−) there is only a rough estimate from PBEsol, by which each would pin the Fermi level later. Around the Mg vacancy (2−), its 6 nearest O (at first 2.21 Å away) move about 0.25 Å outwards.", "O on Mg (4+), O on Mg (+), O on Mg (3+), O on Hg (2+), O on Hg (+) and O on Hg (−) are left out, since each doesn't hold that charge here, and takes electrons from the valence band or from distant atoms. Hg on O (2−) and Hg on O (−) are left out, since each doesn't hold that charge here, and gives electrons to the conduction band or to distant atoms. Whether a defect holds a charge was tested only in PBEsol or r²SCAN, so a state that is left out might be held with the Fermi level between r²SCAN's band edge and HSE06's. The p-type limit lies beyond r²SCAN's own band edge, so such a state could pin the Fermi level sooner. A hole or an electron in a wide orbital that is made of a band's own states is taken to move with that band's edge from r²SCAN to HSE06. The formation energies above include that change, which is 2.98 eV for O on Mg (2+).", "A self-trapped hole in the perfect crystal, which isn't counted here, costs nothing with the Fermi level 0.34 eV above the valence-band top, so by this method it pins the Fermi level there first."]}, "run_times": {"this_property": ["Our DFT code, r²SCAN single point (8 atoms, 120 k-points): 4 s on 4 vCPUs (AMD EPYC).", "Our DFT code, HSE06 single point with band energies (8 atoms, 225 k-points, bands at 4 k-points): 50 s on 16 vCPUs (AMD EPYC).", "Our DFT code, r²SCAN single point with band energies (8 atoms, 250 k-points, bands at 4 k-points): 4 s on 4 vCPUs (AMD EPYC).", "Our DFT code, r²SCAN DFPT Γ-point phonons, permittivity and Born charges with their ground state (8 atoms, 180 k-points, further k-points of its own for the field's response): 21 s on 16 vCPUs (AMD EPYC).", "pydefect, finite-size charge corrections, 101 runs: 1 to 4 s each on 4 vCPUs, summing to 3.7 min.", "Its runs, timed or not, include those on the perfect crystal, and any on an element, but not those behind its hull of competing phases."]}}